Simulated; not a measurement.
{"formula": "InP", "crystal": "InP", "space_group": "F-43m", "property": "how much a point defect lowers the lattice thermal conductivity", "of": {"defect": "C on In's site", "site": "4a (0, 0, 0)", "charge": 0, "unpaired_electrons": 1, "guest's_distance_from_that_site_in_r²SCAN_Å": 0.74, "masses_amu": {"C": 12.0, "In": 114.8}, "1e20_per_cm3_as_percent_of_the_atoms": 0.26}, "series": ["Defects on In's site in InP, at a charge of 0, as scatterers of heat", "C on In's site in InP, at each charge, as a scatterer of heat", "C on In's site in different crystals, at a charge of 0, as a scatterer of heat"], "method": {"programs": "VASP 6.6.1 for the forces, phono3py 4.13 for three-phonon scattering and the Boltzmann equation, FourPhonon 1.3 for four-phonon scattering, and our own scripts for the sum over the three lowest branches, isotope scattering (by Tamura's formula), relaxations, force constants and T-matrix", "steps": ["The defect's spin and starting structure were taken from a separate search of ours in VASP, among several structures. By that search's energies in r²SCAN+rVV10, set against HSE06's band edges, this is its stable charge for Fermi levels from 0.87 to 1.25 eV above the valence-band top, in a gap of 1.42 eV.", "It was relaxed in r²SCAN in supercells of 64 and 216 sites, and from r²SCAN's structure in HSE06 and in PBEsol in 64, each at that method's own lattice constants, with its spin held. Since one k-point can distort a defect in the small supercell, r²SCAN relaxed it there with 4 symmetric ones, and the force that one alone then leaves was taken out of the other two methods' relaxations. Its distances and stretching constants are given for the large supercell in r²SCAN, and for the small one in the other two. ", "In each of those, force constants were calculated for the guest and its first neighbours, and for any far-moved or spin-bearing atoms and their neighbours, by moves of ±0.02 Å, with symmetry used for equivalent atoms. In r²SCAN's small supercell that was done for the nearest 17 atoms, out to about the second neighbours, and every method takes the outer ones' part from there. HSE06 and PBEsol take the change from the small supercell to the large one from r²SCAN. Further out, to about 12 Å, the change in the force constants comes from the defect's strain and the pure crystal's third-order constants.", "Each phonon's rate of scattering is the T-matrix's, which holds to all orders for one defect in an endless crystal (after Mingo and others, 2010). It's averaged over the defect's orientations, multiplied by the concentration, and added to the phonon's other rates. A rate that is given for a frequency is a weighted mean over the phonons within about 12% of it, each scaled to it as the fourth power (or within about 20% and as the square, for the pure crystal's). So near a sharp resonance it can be far from the rate at that very frequency. Mass and bonds interfere, so their separate parts don't add up to the whole. A resonance here is a frequency at which one scattering channel's phase shift rises through an odd multiple of π/2, where that channel scatters as strongly as it can. It may be sharp or very broad, and is counted only if the shift goes on by at least 0.1π before it falls back. The shifts are found with the crystal's spectrum smoothed over about 0.2% of its highest frequency, so a resonance that needs a sharper feature of that spectrum, such as a flat band's edge, isn't counted. In 200 tests on coarser grids of frequencies and wavevectors, 96% gave the same result within 3%. In the others the lowest resonance moved by up to 60%, or was found on only one grid.", "The pure crystal was relaxed in each method, at 0 K and with no thermal expansion. HSE06's was relaxed in r²SCAN with the hybrid's change in the forces and stress added, as found in a supercell of 64 atoms.", "Its harmonic force constants come from moving each atom by ±0.02 Å, in r²SCAN in a supercell of 216 atoms. HSE06's and PBEsol's are those, plus the method's own difference from r²SCAN in 64 atoms. Each supercell has one k-point, away from Γ, and a cutoff of 420 eV. The host's In has its d shell in the PAW core. The dipoles' long-range part has VASP's Born charges in PBEsol, and the electronic permittivity in r²SCAN from our DFT code. It's multiplied by 1.01 in HSE06 and 0.87 in PBEsol, as fitted to their distant force constants.", "Its third- and fourth-order constants were fitted to the forces in small, randomly shaken supercells, in r²SCAN and in PBEsol. HSE06 has no fit of its own. It takes r²SCAN's, with the third order multiplied by 1.04, the ratio of the two methods' cubic forces in one shaken supercell.", "The conductivity is the lattice's alone, with three-phonon, four-phonon and natural isotope scattering, and is a mean over directions unless one is named. Relaxation times were summed over a mesh of 29,791 wavevectors, except in the three lowest branches, which our own script summed over 6,000 distinct ones that crowd towards Γ. There the three- and four-phonon rates are interpolated, with the three-phonon ones near Γ calculated on meshes two and four times as fine. For longer waves than were calculated, both are taken to fall as the square of the frequency. What the full solution of the Boltzmann equation adds to the relaxation times' result was taken from a mesh of 9,261 wavevectors, and the tunnelling between branches was added."], "known_error": "This method missed our pass mark against measurements at 300 K. For 11 impurities that give few free carriers, r²SCAN's added thermal resistivity is typically off by a factor of 1.6, either way, where the mark was 1.5. The worst three are off by 2.5 to 3, and the conductivity itself typically by 22%. Of 21 pairs of their samples that differ clearly, 15 are in the right order. A twelfth impurity gave no result. The change in the force constants is cut off beyond the nearest atoms, in every method alike. Against r²SCAN's own forces for a frozen sound wave, on ten dopants, that put the bonds' part of the scattering off by about 10% in the middle of the acoustic band, and by a typical factor of 1.5 (2.7 at worst) at the lowest frequencies tested, either way. Against published calculations of 12 defects, r²SCAN's added resistivity is within 40% for nine. For three shallow dopants it's about two to four times smaller than theirs, which we haven't explained."}, "results": {"r²SCAN": {"mean_conductivity_at_300_K_W_per_m_K": {"pure": 63.4, "1e17 per cm³": 63.1, "1e18 per cm³": 60.6, "1e19 per cm³": 46.3, "1e20 per cm³": 21.9, "1e21 per cm³": 8.7}, "defects_per_cm3_that_lower_it_by": {"a tenth": 2.5e+18, "half": 3.7e+19}, "with_1e20_defects_per_cm3": {"fall_at_300_K_percent": 65, "added_thermal_resistivity_at_300_K_m_K_per_kW": 30, "conductivity_at_300_K_with_part_of_the_scattering_W_per_m_K": {"the change of mass alone": 33.9, "the change of the bonds alone": 22.4}, "other_conductivities_W_per_m_K": {"at 200 K": {"pure": 114, "with_defects": 30.1}, "at 400 K": {"pure": 41.8, "with_defects": 17.6}, "at 600 K": {"pure": 23.1, "with_defects": 12.6}, "with boundaries that limit free paths to 20 nm, at 300 K": {"pure": 5.05, "with_defects": 3.31}, "with boundaries that limit free paths to 100 nm, at 300 K": {"pure": 14.2, "with_defects": 6.54}, "with boundaries that limit free paths to 1000 nm, at 300 K": {"pure": 36.9, "with_defects": 12.4}}, "below_which_half_of_the_heat_is_carried_by_relaxation_times_at_300_K": {"frequency_THz": {"pure": 1.5}, "free_path_nm": {"pure": 620}}, "mean_scattering_rates_of_phonons_at_300_K_per_ns": {"0.5 THz": {"by_the_defects": 0.089, "by_their_mass_alone": 0.039, "by_their_bonds_alone": 0.051, "in_the_pure_crystal": 1.2}, "1 THz": {"by_the_defects": 2.2, "by_their_mass_alone": 0.68, "by_their_bonds_alone": 1.6, "in_the_pure_crystal": 5.0}, "1.5 THz": {"by_the_defects": 25, "by_their_mass_alone": 4.1, "by_their_bonds_alone": 25, "in_the_pure_crystal": 5.9}, "2 THz": {"by_the_defects": 61, "by_their_mass_alone": 17, "by_their_bonds_alone": 63, "in_the_pure_crystal": 20}}}, "lowest_resonance": {"frequency_THz": 3.0}, "the_guest's_neighbours": [{"to": "3 P", "distance_Å": 1.86, "stretching_constant_eV_per_Å2": 8.6}, {"to": "1 P", "distance_Å": 3.12, "stretching_constant_eV_per_Å2": 0.0}], "In's_neighbours_in_the_pure_crystal": [{"to": "4 P", "distance_Å": 2.58, "stretching_constant_eV_per_Å2": 5.6}], "principal_stiffnesses_against_moving_that_atom_alone_eV_per_Å2": {"C": [3.8, 17.4, 17.4], "In in the pure crystal": [9.1, 9.1, 9.1]}}, "HSE06": {"mean_conductivity_at_300_K_W_per_m_K": {"pure": 70.2, "1e17 per cm³": 69.8, "1e18 per cm³": 66.9, "1e19 per cm³": 50.7, "1e20 per cm³": 23.6, "1e21 per cm³": 9.21}, "defects_per_cm3_that_lower_it_by": {"a tenth": 2.4e+18, "half": 3.5e+19}, "with_1e20_defects_per_cm3": {"fall_at_300_K_percent": 66, "added_thermal_resistivity_at_300_K_m_K_per_kW": 28, "conductivity_at_300_K_with_part_of_the_scattering_W_per_m_K": {"the change of mass alone": 36.9, "the change of the bonds alone": 24.0}, "other_conductivities_W_per_m_K": {"at 200 K": {"pure": 124, "with_defects": 32.2}, "at 400 K": {"pure": 46.4, "with_defects": 18.9}, "at 600 K": {"pure": 26.5, "with_defects": 13.7}, "with boundaries that limit free paths to 20 nm, at 300 K": {"pure": 5.17, "with_defects": 3.39}, "with boundaries that limit free paths to 100 nm, at 300 K": {"pure": 14.8, "with_defects": 6.78}, "with boundaries that limit free paths to 1000 nm, at 300 K": {"pure": 39.8, "with_defects": 13.2}}, "below_which_half_of_the_heat_is_carried_by_relaxation_times_at_300_K": {"frequency_THz": {"pure": 1.6}, "free_path_nm": {"pure": 690}}, "mean_scattering_rates_of_phonons_at_300_K_per_ns": {"0.5 THz": {"by_the_defects": 0.079, "by_their_mass_alone": 0.035, "by_their_bonds_alone": 0.045, "in_the_pure_crystal": 1.1}, "1 THz": {"by_the_defects": 1.8, "by_their_mass_alone": 0.59, "by_their_bonds_alone": 1.3, "in_the_pure_crystal": 4.9}, "1.5 THz": {"by_the_defects": 19, "by_their_mass_alone": 3.5, "by_their_bonds_alone": 19, "in_the_pure_crystal": 4.6}, "2 THz": {"by_the_defects": 56, "by_their_mass_alone": 14, "by_their_bonds_alone": 57, "in_the_pure_crystal": 17}}}, "lowest_resonance": {"frequency_THz": 3.1}, "the_guest's_neighbours": [{"to": "3 P", "distance_Å": 1.86, "stretching_constant_eV_per_Å2": 8.9}, {"to": "1 P", "distance_Å": 3.13, "stretching_constant_eV_per_Å2": 0.1}], "In's_neighbours_in_the_pure_crystal": [{"to": "4 P", "distance_Å": 2.56, "stretching_constant_eV_per_Å2": 5.8}], "principal_stiffnesses_against_moving_that_atom_alone_eV_per_Å2": {"C": [3.8, 18.5, 18.5], "In in the pure crystal": [9.4, 9.4, 9.4]}}, "PBEsol": {"mean_conductivity_at_300_K_W_per_m_K": {"pure": 52.4, "1e17 per cm³": 52.2, "1e18 per cm³": 50.2, "1e19 per cm³": 39.2, "1e20 per cm³": 19.7, "1e21 per cm³": 8.09}, "defects_per_cm3_that_lower_it_by": {"a tenth": 2.7e+18, "half": 4.4e+19}, "with_1e20_defects_per_cm3": {"fall_at_300_K_percent": 62, "added_thermal_resistivity_at_300_K_m_K_per_kW": 32, "conductivity_at_300_K_with_part_of_the_scattering_W_per_m_K": {"the change of mass alone": 30.1, "the change of the bonds alone": 19.8}, "other_conductivities_W_per_m_K": {"at 200 K": {"pure": 97.6, "with_defects": 27.5}, "at 400 K": {"pure": 34.2, "with_defects": 15.6}, "at 600 K": {"pure": 18.5, "with_defects": 10.8}, "with boundaries that limit free paths to 20 nm, at 300 K": {"pure": 4.65, "with_defects": 3.09}, "with boundaries that limit free paths to 100 nm, at 300 K": {"pure": 12.4, "with_defects": 5.98}, "with boundaries that limit free paths to 1000 nm, at 300 K": {"pure": 30.6, "with_defects": 11.2}}, "below_which_half_of_the_heat_is_carried_by_relaxation_times_at_300_K": {"frequency_THz": {"pure": 1.4}, "free_path_nm": {"pure": 630}}, "mean_scattering_rates_of_phonons_at_300_K_per_ns": {"0.5 THz": {"by_the_defects": 0.11, "by_their_mass_alone": 0.045, "by_their_bonds_alone": 0.068, "in_the_pure_crystal": 1.5}, "1 THz": {"by_the_defects": 2.9, "by_their_mass_alone": 0.8, "by_their_bonds_alone": 2.3, "in_the_pure_crystal": 4.5}, "1.5 THz": {"by_the_defects": 32, "by_their_mass_alone": 5.5, "by_their_bonds_alone": 34, "in_the_pure_crystal": 9.6}, "2 THz": {"by_the_defects": 71, "by_their_mass_alone": 27, "by_their_bonds_alone": 74, "in_the_pure_crystal": 27}}}, "lowest_resonance": {"frequency_THz": 2.9}, "the_guest's_neighbours": [{"to": "3 P", "distance_Å": 1.85, "stretching_constant_eV_per_Å2": 8.8}, {"to": "1 P", "distance_Å": 3.05, "stretching_constant_eV_per_Å2": 0.0}], "In's_neighbours_in_the_pure_crystal": [{"to": "4 P", "distance_Å": 2.57, "stretching_constant_eV_per_Å2": 5.6}], "principal_stiffnesses_against_moving_that_atom_alone_eV_per_Å2": {"C": [3.4, 17.8, 17.8], "In in the pure crystal": [8.9, 8.9, 8.9]}}}, "agreement": "At 300 K, 1e20 of these defects per cm³ lower the mean conductivity by 65% in r²SCAN, 66% in HSE06 and 62% in PBEsol. So the methods agree closely on the added resistivity, whose largest value is 1.12 times the smallest. Beside that of the In that it replaces, the guest's mean stiffness is 41% higher in r²SCAN, 46% higher in HSE06 and 46% higher in PBEsol. In every method the change of the bonds alone scatters more than that of mass. The lowest resonance is at 3.0 THz in r²SCAN, 3.1 THz in HSE06 and 2.9 THz in PBEsol.", "structure": {"host": {"cell_in_Å": {"r²SCAN": {"a": 5.947}, "HSE06": {"a": 5.922}, "PBEsol": {"a": 5.932}}, "sites_in_r²SCAN": [["In", "4a", 0.0, 0.0, 0.0], ["P", "4c", 0.25, 0.25, 0.25]], "starting_structure": "a measured one from the Crystallography Open Database"}, "the_guest's_place_in_r²SCAN_as_fractions_of_the_cell": [0.072, 0.072, 0.928], "nearby_atoms_in_r²SCAN_in_Å_from_the_guest_with_x_along_a_and_y_in_the_plane_of_a_and_b": [["C", 0.0, 0.0, 0.0], ["P", 0.83, 0.83, 1.44], ["P", -1.44, 0.83, -0.83], ["P", 0.83, -1.44, -0.83], ["P", -1.8, -1.8, 1.8], ["In", 2.53, 2.53, 0.36], ["In", -0.36, 2.53, -2.53], ["In", 2.53, -0.36, -2.53], ["In", -3.23, -0.49, -2.4], ["In", 2.4, -0.49, 3.23], ["In", 2.4, -3.23, 0.49], ["In", -0.49, -3.23, -2.4], ["In", -3.23, 2.4, 0.49], ["In", -0.49, 2.4, 3.23], ["P", 1.09, 4.08, -1.09], ["P", 4.08, 1.09, -1.09], ["P", 1.09, 1.09, -4.08]]}, "notes": {"on all the methods": ["These values are for this defect alone, spread at random, with no clusters or precipitates. The higher concentrations may be far more than the crystal can dissolve.", "Scattering by the defect's spin, or by its hopping between equivalent distortions, is left out.", "In r²SCAN the guest has moved 0.7 Å off the site of the In that it replaces, so it isn't a plain substitution.", "Spin–orbit coupling is left out.", "In r²SCAN, the added resistivity at 1e20 per cm³ changes by 2.1% without the finest mesh of wavevectors, by relaxation times, and by 5.8% if the second neighbours' own force constants come from the strain alone.", "The pure crystal's own force constants and scattering rates were calculated once beforehand, in 161 core-hours, which the runs below leave out."]}, "run_times": ["r²SCAN relaxation in VASP, 3 runs (64 to 216 atoms): 1,006 to 2,189 s each on 32 vCPUs (AMD EPYC, Intel Xeon).", "r²SCAN relaxation in VASP (64 atoms): 87 s on 16 vCPUs (AMD EPYC).", "r²SCAN force constants in VASP, 2 runs (64 atoms): 832 to 1,385 s each on 16 vCPUs (AMD EPYC).", "the change in the force constants, and the supercell's stability, 4 runs: 1 to 2 s each on 4 vCPUs (AMD EPYC, Intel Xeon).", "r²SCAN force constants in VASP, 5 runs (216 atoms): 2,009 to 3,616 s each on 32 vCPUs (AMD EPYC, Intel Xeon).", "the T-matrix, and the Boltzmann equation in phono3py, 3 runs: 298 to 308 s each on 16 vCPUs (AMD EPYC, Intel Xeon).", "the scattering's phase shifts, for any resonances, 3 runs: 63 to 89 s each on 16 vCPUs (AMD EPYC).", "HSE06 relaxation in VASP (64 atoms): 643 s on 32 vCPUs (Intel Xeon).", "HSE06 single point, with the orbitals' phases, in VASP (64 atoms): 373 s on 32 vCPUs (AMD EPYC).", "HSE06 force constants in VASP, 3 runs (64 atoms): 953 to 1,413 s each on 32 vCPUs (AMD EPYC).", "PBEsol relaxation in VASP (64 atoms): 124 s on 16 vCPUs (Intel Xeon).", "PBEsol force constants in VASP (64 atoms): 957 s on 16 vCPUs (AMD EPYC)."]}